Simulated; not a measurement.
{"formula": "Sr3Cu2O5", "space_group": "Immm", "property": "orbital make-up of the electronic states", "method": {"name": "r²SCAN, with Löwdin's projections of the states", "program": "our DFT code", "known_error": "In our tests on 61 crystals, our DFT code and VASP agreed within 0.05 eV on a centre and 1 point on a share nine times in ten, but another choice of orbitals often changes a share by 10 to 60% of itself, and typically moves a centre by 0.1 eV, or by 0.3 for an early metal's d and 0.7 for a metal's p."}, "notes": ["Our DFT code projects the states on free atoms' orbitals, made orthogonal by Löwdin's method, and our own script averages over energy, so counts and shares are approximate.", "A shell's centre is the mean energy of the middle 80% of its filled states, over all its element's atoms, and its marks are the means around their 10% and 90% points. Its count includes its share of the bonds, so a formally empty shell has one too.", "What a shell has below the lowest energy that is counted, as in the 2s bands of N, O and F, is left out, so its count can be short.", "Energies are from the valence-band top, and states are counted down to −12 eV. A shell may have gaps between its marks, so its centre is a mean and needn't be a level. Weight in a distant band can pull a mark far out, and the centre too.", "The shares of the highest filled and the lowest empty state are means over any states that are degenerate with them. Those within 0.3 eV can differ, since a flatter band nearby can outweigh that state.", "The rest of the states lies in shells that aren't named, such as most elements' outer s, or in no orbital, as between the atoms. Most metals' empty p shells aren't projected on, so their neighbours' counts and shares take in part of that weight.", "The empty d shell of Sr is projected on for the shares, and not for the counts.", "The d shell of Sr is wide enough to take in part of the neighbours' states, so its weight in the filled states can be too high.", "The remaining notes are on the crystal's structure and ground state.", "r²SCAN can choose the wrong magnetic order, or give one to a crystal that really has none."], "caution": "The crystal's structure or ground state is in some doubt; see the notes after the results.", "structure": {"cell": {"a": 3.483, "b": 3.918, "c": 20.451}, "sites": [["Sr", "2a", 0, 0, 0], ["Sr", "4i", 0, 0, 0.186], ["Cu", "4i", 0, 0, 0.4043], ["O", "2c", 0.5, 0.5, 0], ["O", "4i", 0, 0, 0.309], ["O", "4j", 0.5, 0, 0.0954]], "relaxed_in": "r²SCAN", "starting_structure": "a calculated one, made by putting other elements into a structure from the Materials Project or the Crystallography Open Database and relaxing it with the learned potential PET-OMat"}, "values": {"filled_shells": {"Cu 3d": {"electrons_per_atom": 9.3, "centre_eV": -2.8, "lower_mark_eV": -4.6, "upper_mark_eV": -1.1}, "O 2p": {"electrons_per_atom": 5.3, "centre_eV": -2.54, "lower_mark_eV": -4.8, "upper_mark_eV": -1.0}}, "shares_within_0.3_eV_of_the_valence_band_top_percent": {"O 2p": 58, "Cu 3d": 34, "Sr 4d": 2, "the rest": 6}, "shares_within_0.3_eV_of_the_conduction_band_bottom_percent": {"Cu 3d": 53, "O 2p": 35, "Sr 4d": 2, "the rest": 10}, "shares_of_the_highest_filled_state_percent": {"O 2p": 61, "Cu 3d": 32, "Sr 4d": 1, "the rest": 5}, "shares_of_the_lowest_empty_state_percent": {"Cu 3d": 54, "O 2p": 31, "Sr 4d": 2, "the rest": 12}}, "ground_state": {"method": "r²SCAN", "program": "our DFT code", "energy_above_hull_meV_per_atom": 3, "magnetic_order": "antiferromagnetic"}, "notes_on_the_results": {"notes": ["The remaining notes are on the crystal's structure and ground state.", "Without a U, the gap in r²SCAN of a compound with moments on an open d shell can be several times too narrow."]}, "run_times": {"this_property": ["Our DFT code, r²SCAN single point with density of states, 2 runs (20 atoms, 6×6×6 k-mesh, 11×11×11 k-mesh for the density of states, spin-polarised): 99 s to 2.7 min each on 16 vCPUs.", "Of these, the runs added for the analysis of the shells used 26 vCPU-minutes.", "Of these, the runs added for the analysis of the band edges used 43 vCPU-minutes."]}}